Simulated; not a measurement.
{"formula": "CaNiOTe", "space_group": "P2_1/m", "property": "band gap", "method": {"name": "HSE06, without phonons or spin–orbit coupling, but for the values that name the coupling", "program": "dft", "known_error": "In our tests on 44 magnetic insulators of 3d metals, HSE06 missed the measured gap, mostly an edge of absorption, by 0.7 eV on average, and was usually too wide."}, "notes": ["Whether the gap is direct is judged in the zone of the magnetic cell, which is twice as large as the crystal's primitive cell and folds its bands.", "HSE06 can hold up moments and open a false gap in a compound that is really a metal, as many with one d electron or a mixed valence are.", "That is with the moments along c, and is only an estimate, since a magnet's band edges may be other states in the two methods.", "The remaining notes are on the crystal's structure and ground state.", "r²SCAN can choose the wrong magnetic order, or give one to a crystal that really has none."], "structure": {"cell": {"a": 4.052, "b": 4.509, "c": 8.083, "beta": 90}, "sites": [["Ca", "2e", 0.2486, 0.25, 0.4464], ["Ni", "2e", 0.7269, 0.25, 0.8254], ["O", "2e", 0.7485, 0.25, 0.5838], ["Te", "2e", 0.7444, 0.25, 0.1407]], "relaxed_in": "r²SCAN", "starting_structure": "a calculated one from the Open Quantum Materials Database"}, "values": {"band_gap_eV": 1.34, "gap_type": "indirect", "least_direct_gap_eV": 1.54, "band_gap_with_spin_orbit_eV": 1.26}, "ground_state": {"method": "r²SCAN", "program": "dft", "energy_above_hull_meV_per_atom": 198, "band_gap_eV": 0.38, "band_gap_with_spin_orbit_eV": 0.3, "magnetic_order": "antiferromagnetic"}, "notes_on_the_results": {"notes": ["The gap with spin–orbit coupling is HSE06's, less the 0.08 eV that the coupling takes from the gap in r²SCAN on this structure.", "The remaining notes are on the crystal's structure and ground state.", "The crystal's relaxation began in space group P4/nmm with 8 atoms in the primitive cell, and didn't keep that symmetry."]}, "run_times": {"this_property": ["HSE06 single point with band energies (16 atoms, 45 k-points, bands at 12 k-points, spin-polarised): 95 s on 16 vCPUs (AMD EPYC)."]}}